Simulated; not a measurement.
{"formula": "Cs2CeCl6", "space_group": "P-3m1", "property": "effective masses", "method": {"name": "r²SCAN+rVV10 without spin–orbit coupling or phonons, as the bare bands' conductivity masses, averaged over each edge's carriers at 300 K", "program": "The DFT code and BoltzTraP2 26.3.1"}, "notes": ["A carrier's mass is the harmonic mean over directions.", "The distance to the next band is the least at one k-point, among the states within 0.1 eV of the edge.", "A density-of-states mass gives the effective density of states at 300 K, and can lie under the conductivity mass where a band isn't parabolic.", "Values are capped at 50 mₑ. A heavier mass is only rough, and the interpolation's noise can make it far too light.", "The remaining notes are on the crystal's structure and ground state.", "The gap of a halide in r²SCAN+rVV10 is typically 25 to 35% too narrow, by our tests."], "caution": "Some of these results are doubtful; see the notes after them.", "structure": {"cell": {"a": 7.43, "c": 5.969}, "sites": [["Cs", "2d", "1/3", "2/3", 0.2633], ["Ce", "1a", 0, 0, 0], ["Cl", "6i", 0.1696, 0.8304, 0.757]], "relaxed_in": "r²SCAN+rVV10", "starting_structure": "a calculated one from the Materials Project"}, "values": {"electron_mass_mₑ": "over 50", "electron_masses_by_direction_mₑ": {"in the ab plane": "over 50", "along c": "over 50"}, "electron_density_of_states_mass_mₑ": 39, "effective_density_of_conduction_states_at_300_K_per_cm3": 6.1e+21, "conduction_bottom_at": "A", "distance_to_the_next_conduction_band_eV": 0.17, "hole_mass_mₑ": 4.1, "hole_masses_by_direction_mₑ": {"in the ab plane": 4.5, "along c": 3.4}, "hole_density_of_states_mass_mₑ": 8.2, "effective_density_of_valence_states_at_300_K_per_cm3": 5.9e+20, "valence_top_at": "Γ", "distance_to_the_next_valence_band_eV": 0.0}, "ground_state": {"method": "r²SCAN+rVV10", "program": "dft", "energy_above_hull_meV_per_atom": 0, "magnetic_order": "none"}, "notes_on_the_results": {"notes": ["The conduction band comes within 0.02 eV of its bottom at Γ too.", "Electrons, whose edge lies at A: 31000 mₑ in the ab plane and 1200 along c, with a harmonic mean of 3400. Their band comes within 0.02 eV of that edge at Γ, where the gap counts as direct. Their density-of-states mass, with all bands and valleys, is 38.8 mₑ. At the edge's own wavevector, the next band lies 0.20 eV higher. Among the states within 0.1 eV of the edge, that vertical distance falls to about 0.17 eV.", "With spin–orbit coupling the conduction bottom is at M, so the electrons' masses may differ from these.", "The gap of these bands, 1.86 eV, is well under HSE06's with spin–orbit coupling, 3.13, so their edges may be other states than the real ones, or have other shapes.", "The conduction band may be cerium's 4f, which r²SCAN misplaces."], "on_the_method": {"known_error": "We have no test on bands as narrow as its electrons' and holes', whose masses depend strongly on the functional, and whose real carriers often hop as small polarons."}}, "run_times": {"this_property": ["r²SCAN+rVV10 single point with band energies, 2 runs (9 atoms, 36 k-points): 28 s (bands at 1 k-point) and 35 s (bands at 31 k-points) on 4 vCPUs (AMD EPYC).", "r²SCAN+rVV10 single point with band energies, 4 runs (9 atoms, 36 k-points): from 20 s (bands at 202 k-points) to 31 s (bands at 320 k-points) on 16 vCPUs (AMD EPYC), summing to 98 s.", "BoltzTraP2, band interpolation and Boltzmann transport (9 atoms, 14 bands, 360 irreducible k-points): 8 s on 4 vCPUs (Intel Xeon).", "Together these used 31 vCPU-minutes."]}}